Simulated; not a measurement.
{"formula": "CsScCl3", "space_group": "P6_3/mmc", "property": "magnetic moments under pressure", "method": {"name": "r²SCAN+rVV10, from cells of slightly less and more volume with the shape and atoms relaxed, at 0 K", "program": "dft", "known_error": "In our tests of r²SCAN on three strongly magnetic metals, the net moment's fall with pressure was within 12% of the measured one in two of them, but three times too small in YFe₂, and in 29 crystals whose d ln m/d ln V was 1 or more, another meta-GGA found no magnetic order in half, and typically differed by a factor of two in the rest."}, "notes": ["The remaining notes are on the crystal's structure and ground state.", "Without a U, r²SCAN+rVV10 can turn an insulating oxide or halide with moments into a metal.", "r²SCAN+rVV10 can give a metal moments that are too large, or that the real one lacks, and can choose the wrong order."], "caution": "Some of these results are doubtful; see the notes after them.", "structure": {"cell": {"a": 7.368, "c": 5.904}, "sites": [["Cs", "2c", "1/3", "2/3", 0.25], ["Sc", "2a", 0, 0, 0], ["Cl", "6h", 0.8345, 0.669, 0.25]], "relaxed_in": "r²SCAN+rVV10", "starting_structure": "a measured one from the Crystallography Open Database"}, "values": {"log_moment_slope_with_log_volume": null, "hydrostatic_bulk_modulus_GPa": 22.0}, "ground_state": {"method": "r²SCAN+rVV10", "program": "dft", "energy_above_hull_meV_per_atom": 4, "magnetic_order": "ferromagnetic", "kind_of_order_is_decided_in_this_method": false}, "notes_on_the_results": {"notes": ["With 2% less and more volume (steps of 0.02 in ln V), and the shape and atoms relaxed, in the same magnetic order, the pressure changes by +0.46 and −0.41 GPa, which is a bulk modulus of 22.0 GPa. Each 1% of volume changes a by 0.41% and c by 0.18%.", "The moments are too weak for a slope, at 0.039 μB per atom. From the squeezed cell to the stretched one, the integral of the spin density's size is 0.038, 0.039 and 0.040 μB per atom.", "Its elastic constants didn't settle whether the structure is mechanically stable, and these results are for it with its symmetry kept."]}, "run_times": {"this_property": ["r²SCAN+rVV10 relaxation in a fixed cell, 5 runs (10 atoms, 441 k-points, spin-polarised): from 15 s (2 steps) to 25 s (3 steps) on 16 vCPUs (AMD EPYC), summing to 92 s."]}}